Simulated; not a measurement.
{"formula": "CoIr2Pt", "space_group": "P4mm", "property": "magnetic moments under pressure", "method": {"name": "r²SCAN, from cells of slightly less and more volume with the shape and atoms relaxed, at 0 K", "program": "dft", "known_error": "In our tests of r²SCAN on three strongly magnetic metals, the net moment's fall with pressure was within 12% of the measured one in two of them, but three times too small in YFe₂, and in 29 crystals whose d ln m/d ln V was 1 or more, another meta-GGA found no magnetic order in half, and typically differed by a factor of two in the rest."}, "notes": ["The values leave out spin–orbit coupling.", "The remaining notes are on the crystal's structure and ground state.", "r²SCAN puts the magnetic metals Cr, Fe and Co too low in energy beside many of their compounds, so one that has been made can seem unstable, most of all where that element is among its competing phases.", "r²SCAN can give a metal moments that are too large, or that the real one lacks, and can choose the wrong order."], "caution": "The crystal's structure or ground state is in some doubt; see the notes after the results.", "structure": {"cell": {"a": 2.701, "c": 7.545}, "sites": [["Co", "1a", 0, 0, 0], ["Ir", "1a", 0, 0, 0.4857], ["Ir", "1b", 0.5, 0.5, 0.2374], ["Pt", "1b", 0.5, 0.5, 0.7566]], "relaxed_in": "r²SCAN", "starting_structure": "a calculated one from the Alexandria database"}, "values": {"log_moment_slope_with_log_volume": 0.98, "hydrostatic_bulk_modulus_GPa": 281}, "ground_state": {"method": "r²SCAN", "program": "dft", "energy_above_hull_meV_per_atom": 86, "magnetic_order": "antiferromagnetic", "kind_of_order_is_decided_in_this_method": false}, "notes_on_the_results": {"notes": ["With 2% less and more volume (steps of 0.02 in ln V), and the shape and atoms relaxed, in the same magnetic order, the pressure changes by +5.93 and −5.32 GPa, which is a bulk modulus of 281 GPa. Each 1% of volume changes a by 0.28% and c by 0.44%.", "The integral of the spin density's size, which is 0.76 μB per atom, changes by −2.15% when squeezed and by +1.77% when stretched, so d ln m/d ln V is 0.98.", "The remaining notes are on the crystal's structure and ground state.", "The magnetic order is undecided, since the lowest states are too close to rank with confidence."]}, "run_times": {"this_property": ["r²SCAN relaxation in a fixed cell, 5 runs (8 atoms, 784 k-points, spin-polarised): from 21 s (3 steps) to 46 s (2 steps) on 16 vCPUs, summing to 2.6 min."]}}